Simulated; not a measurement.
{"formula": "NaOsCl5", "space_group": "C2/c", "property": "Mössbauer parameters", "of": {"nucleus": "189Os"}, "method": {"name": "r²SCAN+rVV10", "program": "dft", "known_error": "These runs use the DFT code's usual PAW data, as the ground state did."}, "notes": ["The parameters are for atoms at rest. Velocities are for the γ ray of 36.2 keV. The coupling is eQVzz, for the ground level's tabulated quadrupole moment Q of +860 mb (Stone, IAEA, INDC(NDS)-0833, 2021).", "The hyperfine field rests on the calculated magnetic order, leaves out its orbital and dipolar parts, which can be as large, and isn't given as a value. It has hardly been tested at this nucleus, and may be several times off.", "The isomer shift is against a source of ¹⁸⁹Ir, from the density at the nucleus by a straight line that is fitted to the measured shifts of 5 sites. So few sites, none of them in an alloy, make the known error itself unsure, and three of them are complex ions, which we calculated in salts of our own choice. We haven't compared this nucleus's calculated couplings with measured ones.", "Spin–orbit coupling is left out, which can move the gradients at and beside Os. In our tests it moved some heavy elements' by next to nothing, and Bi's in Bi₂Se₃ by over half.", "The gradients are those of the magnetic state, whose order, uneven filling of the orbitals or slight distortion can give a site a gradient or an asymmetry that the structure's symmetry forbids.", "The gradient at Os depends on how its open d shell is filled, which spin–orbit coupling, left out here, can change. In our tests on four salts of Fe with nearly degenerate d orbitals, the splittings were mostly 1.6 to 3 times too large.", "The remaining notes are on the crystal's structure and ground state.", "Without a U, the gap in r²SCAN+rVV10 of a compound with moments on an open d shell can be several times too narrow.", "The magnetic orders were compared without spin–orbit coupling, which is strong on Os, and can change which is lowest.", "r²SCAN+rVV10 can choose the wrong magnetic order, or give one to a crystal that really has none."], "caution": "The crystal's structure or ground state is in some doubt; see the notes after the results.", "structure": {"cell": {"a": 10.716, "b": 7.704, "c": 8.777, "beta": 110.66}, "sites": [["Na", "4e", 0, 0.5262, 0.25], ["Os", "4a", 0, 0, 0], ["Cl", "4e", 0, 0.8889, 0.25], ["Cl", "8f", 0.0814, 0.2798, 0.4797], ["Cl", "8f", 0.2127, 0.0985, 0.126]], "relaxed_in": "r²SCAN+rVV10", "starting_structure": "a calculated one from the Alexandria database"}, "values": {"sites": {"Os": {"isomer_shift_mm_per_s": 0.99, "quadrupole_coupling_mm_per_s": -13.47, "Vzz_1e21_V_per_m2": -18.9, "asymmetry": 0.6, "Vzz_axis": "at 75° to its shortest bond (to Cl)", "contact_hyperfine_field_T": null}}}, "ground_state": {"method": "r²SCAN+rVV10", "program": "dft", "energy_above_hull_meV_per_atom": 80, "magnetic_order": "antiferromagnetic"}, "notes_on_the_results": {"notes": ["At Os the calculation gives a contact hyperfine field of size 49.8 T.", "By Löwdin's projections in the DFT code, Os's d orbitals hold 6.39 electrons, and dxy + dx²−y² − (dxz + dyz)/2 − dz² is −0.27, with z along the axis of Vzz. These counts move charge from anions to cations, so they compare only between sites with like neighbours, and to about 0.03 electron. A positive imbalance makes Vzz more positive, but uneven p orbitals, which aren't counted, often outweigh it.", "The remaining notes are on the crystal's structure and ground state.", "The crystal's relaxation moved far from the starting structure.", "The crystal's strongest bonds, judged by their lengths, formed layers before its relaxation, and now form a three-dimensional network.", "By the formula's charges, its Os has four 5d electrons, and in an octahedron spin–orbit coupling usually leaves such an ion with no moment (J = 0). So the real crystal may well have no moments on Os, and no order of them. In our tests K₂OsBr₆ and Ba₂YIrO₆ kept their moments even with the coupling, though both are really non-magnetic (Warzanowski et al., doi:10.1103/PhysRevB.108.125120, 2023; and Hammerath et al., arXiv:1707.06027, 2017)."]}, "run_times": {"this_property": ["r²SCAN+rVV10 single point with electric field gradients (28 atoms, 72 k-points, spin-polarised): 19 s on 16 vCPUs (Intel Xeon).", "r²SCAN+rVV10 single point (28 atoms, 72 k-points, spin-polarised): 48 s on 16 vCPUs (Intel Xeon).", "Together these used 18 vCPU-minutes."]}}